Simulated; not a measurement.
{"formula": "BaMgInGa2", "space_group": "I-4m2", "property": "electric field gradients and quadrupole couplings", "method": {"name": "r²SCAN", "program": "dft", "known_error": "In our tests on 74 crystals, 83 quadrupole couplings of various elements lay typically 10% from the measured ones, and within 25% four times in five, though small ones can be far off."}, "notes": ["The gradients are for atoms at rest. Vzz is the tensor's principal value of largest size. A coupling is the size of eQVzz/h, for the isotope's tabulated quadrupole moment Q (Stone, IAEA, INDC(NDS)-0833, 2021).", "Spin–orbit coupling is left out, which can move the gradients at and beside In. In our tests it moved some heavy elements' by next to nothing, and Bi's in Bi₂Se₃ by over half."], "caution": "Some of these results are doubtful; see the notes after them.", "structure": {"cell": {"a": 4.647, "c": 11.758}, "sites": [["Ba", "2a", 0, 0, 0], ["Mg", "2c", 0, 0.5, 0.25], ["In", "2d", 0, 0.5, 0.75], ["Ga", "4e", 0, 0, 0.3897]], "relaxed_in": "r²SCAN", "starting_structure": "a calculated one from the Alexandria database"}, "values": {"sites": {"Ba": {"Vzz_1e21_V_per_m2": 5.63, "asymmetry": 0.0, "isotope": "137Ba", "quadrupole_coupling_size_MHz": 32.1, "highest_NQR_line_MHz": 16.1}, "Mg": {"Vzz_1e21_V_per_m2": -1.19, "asymmetry": 0.0, "isotope": "25Mg", "quadrupole_coupling_size_MHz": 5.71, "highest_NQR_line_MHz": 1.71}, "In": {"Vzz_1e21_V_per_m2": -4.67, "asymmetry": 0.0, "isotope": "115In", "quadrupole_coupling_size_MHz": 87.3, "highest_NQR_line_MHz": 14.5}, "Ga": {"Vzz_1e21_V_per_m2": -2.91, "asymmetry": 0.76, "Vzz_axis": "at right angles to c", "isotope": "69Ga", "quadrupole_coupling_size_MHz": 12.0, "highest_NQR_line_MHz": 6.56}}}, "ground_state": {"method": "r²SCAN", "program": "dft", "energy_above_hull_meV_per_atom": 0, "magnetic_order": "none"}, "notes_on_the_results": {"notes": ["By Löwdin's projections, Ga's p orbital along the axis of Vzz holds 0.98 electrons, and the two across it 0.76 each on average. These counts move charge from anions to cations, so they compare only between sites with like neighbours, and to about 0.03 electron. In our tests such counts followed large changes of a gradient, but not always those of about 10%.", "At Ba, Mg and In, a coarser mesh of k-points may change the gradient by up to a quarter, or by 0.04 × 10²¹ V/m² where it is small."]}, "run_times": {"this_property": ["r²SCAN single point with electric field gradients, 2 runs (5 atoms): 27 s (1,600 k-points) and 36 s (3,087 k-points) on 4 vCPUs (AMD EPYC).", "r²SCAN single point (5 atoms, 864 k-points): 25 s on 4 vCPUs (AMD EPYC).", "Together these used 5.9 vCPU-minutes."]}}